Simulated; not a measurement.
{"series": "The resistivity of foreign atoms on the Ni site of Ni2Al3", "what_changes": "the foreign element", "about": "These values are gathered from the members' own records, and the series may have further members that aren't given here. A pair of members is compared in the methods that have both. The methods disagree on it if two put it in opposite orders, each by more than any stated margin, and it's otherwise too close to tell if one is within that margin. Signs are counted likewise. A percentage is null where the mean size is within the margin. Agreement between methods doesn't show that they're right.", "quantities": [{"quantity": "the added resistivity in the dilute limit, in µΩ·cm per at.%, as a mean over directions", "methods_and_checks": ["The cold residual resistivity of a lone relaxed defect, by plane-wave PAW DFT, with no spin–orbit coupling. This method passed its lab check on elemental metals. The main method differed from the measured residual resistivities of 67 solutes and vacancies, in 12 elemental metals, by 30% on average, where our limit for passing is 35%. The 6 vacancies were off by a factor of 1.6 on average (5 too high), and the 12 solutes in cobalt by a factor of 1.6 on average (11 too low). The worst was a magnetic solute, too low by a factor of 4.9 in r²SCAN, but within a quarter in three other functionals. The main method differed from 6 less certain values, among them Ru's only two, by a factor of 2.3 on average. We found no measurement for Rh, Ir or a compound."], "members": [{"member": "H bound to a vacancy on the Ni site", "r²SCAN": 12.0, "PBEsol": 10.9, "RPBE": 11.3, "LAK": 11.6}, {"member": "C bound to a vacancy on the Ni site", "r²SCAN": 45.4, "PBEsol": 41.5, "RPBE": 42.2, "LAK": 54.5}, {"member": "N bound to a vacancy on the Ni site", "note": "Another form lies within 0.04 eV, and may be the real one.", "r²SCAN": 25.6, "PBEsol": 25.4, "RPBE": 25.6, "LAK": 28.1}, {"member": "O bound to a vacancy on the Ni site", "note": "Another form lies within 0.04 eV, and may be the real one.", "r²SCAN": 23.4, "PBEsol": 23.4, "RPBE": 23.5, "LAK": 23.9}, {"member": "F bound to a vacancy on the Ni site", "r²SCAN": 23.9, "PBEsol": 23.8, "RPBE": 23.8, "LAK": 23.7}, {"member": "Mg", "r²SCAN": 7.96, "PBEsol": 7.15, "RPBE": 7.09, "LAK": 7.35}, {"member": "Si", "r²SCAN": 12.6, "PBEsol": 11.4, "RPBE": 11.5, "LAK": 12.0}, {"member": "Cl bound to a vacancy on the Ni site", "r²SCAN": 28.3, "PBEsol": 28.9, "RPBE": 28.7, "LAK": 30.6}, {"member": "Ti", "note": "In r²SCAN it's only metastable, since the same atoms are 0.98 eV lower as a pair: Ti in a hole 3.0 Å from a vacancy on the Ni site.", "r²SCAN": 50.0, "PBEsol": 47.9, "RPBE": 47.6, "LAK": 55.9}, {"member": "Co", "r²SCAN": 1.85, "PBEsol": 1.81, "RPBE": 1.89, "LAK": 1.79}, {"member": "Cu", "r²SCAN": 1.13, "PBEsol": 1.06, "RPBE": 1.11, "LAK": 1.08}, {"member": "Ru", "r²SCAN": 9.12, "PBEsol": 8.82, "RPBE": 8.78, "LAK": 9.17}, {"member": "W", "note": "In r²SCAN it's only metastable, since the same atoms are 0.62 eV lower as a pair: W in a hole 2.9 Å from a vacancy on the Ni site.", "r²SCAN": 57.8, "PBEsol": 54.0, "RPBE": 54.9, "LAK": 63.2}], "agreement": {"margin": 0.1, "all methods": {"on_each_member's_sign": {"agree": 13, "disagree": 0}, "on_each_pair's_order": {"agree": 77, "disagree": 1}}, "PBEsol against r²SCAN": {"on_each_member's_sign": {"agree": 13, "disagree": 0}, "on_each_pair's_order": {"agree": 78, "disagree": 0}, "mean_difference": -1.0, "mean_absolute_difference_as_percent_of_the_mean_size": 4.8, "mean_absolute_difference_in_changes_between_members_as_percent_of_their_mean_size": 7.3}, "RPBE against r²SCAN": {"on_each_member's_sign": {"agree": 13, "disagree": 0}, "on_each_pair's_order": {"agree": 78, "disagree": 0}, "mean_difference": -0.853, "mean_absolute_difference_as_percent_of_the_mean_size": 4.1, "mean_absolute_difference_in_changes_between_members_as_percent_of_their_mean_size": 6.3}, "LAK against r²SCAN": {"on_each_member's_sign": {"agree": 13, "disagree": 0}, "on_each_pair's_order": {"agree": 77, "disagree": 1}, "mean_difference": 1.83, "mean_absolute_difference_as_percent_of_the_mean_size": 9.3, "mean_absolute_difference_in_changes_between_members_as_percent_of_their_mean_size": 15.4}}}]}